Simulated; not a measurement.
{"formula": "Dy", "space_group": "P6_3/mmc", "property": "relaxed structure and ground state", "method": {"name": "LDA", "program": "our DFT code", "in_general": "The crystal is relaxed with density functional theory in our DFT code, a plane-wave PAW code, using LDA, the local density approximation, with spin. DFT starts from a learned potential's guess (PET-MAD or PET-OMat) where that lies near the starting structure, and from the starting structure too where the guess goes far. A few collinear magnetic orders are tried wherever a moment survives, and the relaxation keeps the starting symmetry unless such an order lowers it. All this is at 0 K, for perfectly ordered crystals, without zero-point energy, spin–orbit coupling, a Hubbard U or long-range dispersion forces.", "caveats": ["Holding 4f in the core can leave false steps in formation energy against La and Lu, which keep it in the valence. We haven't measured them in LDA. A frozen 4f shell overstates the lanthanides' contraction. In our r²SCAN tests against measured cells, insulators' volumes were typically 2% too large with Pr or Nd and 1 to 2% too small with Dy to Tm, against 0.5% too large with Y, La or Lu.", "Our PAW files hold the 4f electrons of Dy in the core, as those of a trivalent ion, so its 4f moments and levels are left out unless a method treats that shell by name."]}, "notes": ["Dy is calculated as trivalent, with its 4f electrons held in the core, so their moment and levels are left out. Its PAW file is pslibrary's, regenerated by Quantum ESPRESSO 7.5's atomic code with an added f projector that was set by agreement with VASP.", "Holding 4f in the core can leave false steps in formation energy against La and Lu, which keep it in the valence. We haven't measured them in LDA. A frozen 4f shell overstates the lanthanides' contraction. In our r²SCAN tests against measured cells, insulators' volumes were typically 2% too large with Pr or Nd and 1 to 2% too small with Dy to Tm, against 0.5% too large with Y, La or Lu."], "structure": {"cell": {"a": 3.465, "c": 5.455}, "sites": [["Dy", "2c", "1/3", "2/3", 0.25]], "relaxed_in": "LDA", "starting_structure": "a measured one from the Crystallography Open Database", "before_relaxation": {"space_group": "P6_3/mmc", "cell": {"a": 3.59, "c": 5.647}, "sites": [["Dy", "2c", "1/3", "2/3", 0.25]]}}, "values": {"volume_Å3_per_atom": 28.35, "density_g_per_cm3": 9.52, "formation_energy_eV_per_atom": 0.0, "band_gap_eV": 0.0, "magnetic_order_without_4f_moments": "none"}, "measured": ["Measured at an unlisted temperature: a = 3.590 Å and c = 5.647 Å (Spedding et al., Acta Crystallographica, 1956; COD 9010993). The relaxed volume is 10.0% smaller."], "notes_on_the_results": {"notes": ["Relaxed Dy: space group P6_3/mmc, 2 atoms in the primitive cell, 28.35 Å³ per atom, 9.52 g/cm³", "Neighbours: Dy has 12 Dy (6 at 3.38 and 6 at 3.46 Å) [anticuboctahedron].", "Formation energy: 0.000 eV per atom, from hcp Dy (space group P6_3/mmc).", "Magnetism: no moments. No lower state came from starting with parallel or opposed spins. Dy's 4f moment is left out, since its 4f electrons are held in the core.", "Band gap (LDA): none, so it is a metal. The density of states at the Fermi level, averaged over about 0.1 eV, is 1.65 per eV per atom."]}, "run_times": {"this_calculation": ["Our DFT code, LDA single point, 6 runs: from 1 s (2 atoms, 196 k-points, spin-polarised) to 12 s (4 atoms, 576 k-points, spin-polarised, light settings) on 4 vCPUs (AMD EPYC), summing to 35 s.", "Our DFT code, LDA relaxation, 2 runs (2 atoms): 6 s (1,764 k-points, 7 steps) and 13 s (4,332 k-points, 6 steps) on 4 vCPUs (AMD EPYC).", "Our DFT code, LDA single point with band energies (2 atoms, 847 k-points, bands at 300 k-points): 4 s on 4 vCPUs (AMD EPYC).", "Together these used 3.9 vCPU-minutes."]}}